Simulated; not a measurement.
{"formula": "LaRuPF", "space_group": "P4/nmm", "property": "magnetic ground state among collinear orders", "method": {"name": "r²SCAN", "program": "dft", "known_error": "On metals with no moment on V to Ni or in an f shell in our tests, it told rightly whether a magnet has a net moment or is an antiferromagnet in 4 of 7, gave moments to 7 of 18 that have no magnetic order, and made weak magnets' moments several times too large. Its competing phases and elements may have used any of our builds. Put on one zero, their energies agreed within 0.13 meV per atom in nine of ten, but about one magnetic run in fifty ended in another state."}, "notes": ["The moments are spins alone, and a site's is that within a sphere whose radius is about 0.4 of its atom's shortest bond.", "The polarisation is averaged over about 0.1 eV."], "caution": "Some of these results are doubtful; see the notes after them.", "values": {"magnetic_order": "ferromagnetic", "kind_of_order_is_decided_in_this_method": false, "net_moment_μB_per_formula_unit": 0.26, "magnetisation_T": 0.044, "site_moments_μB": {"La": 0.05, "Ru": 0.05}, "spin_polarisation_at_fermi_level_percent": 16, "list_of_orders": [{"order": "parallel spins", "energy_meV_per_magnetic_atom": -1.4}, {"order": "no moments", "energy_meV_per_magnetic_atom": 0}]}, "structure": {"origin_choice": 2, "cell": {"a": 4.029, "c": 8.427}, "sites": [["La", "2c", 0.25, 0.25, 0.3096], ["Ru", "2a", 0.75, 0.25, 0], ["P", "2c", 0.25, 0.25, 0.859], ["F", "2b", 0.75, 0.25, 0.5]], "relaxed_in": "r²SCAN", "starting_structure": "a calculated one from the Alexandria database"}, "ground_state": {"method": "r²SCAN", "program": "dft", "energy_above_hull_meV_per_atom": 0}, "notes_on_the_results": {"notes": ["By their coarse meshes of k-points, the list's energies can be several meV off.", "The magnetic order is undecided, since the lowest states are too close to rank with confidence. The values are for one of them. DFT often gives a metal weak moments that the real one lacks, so this one's may not be real.", "No state is clearly lower than this one, of those found from seven collinear starts. The list's distances and energies, per La or Ru atom, are from rougher runs with fewer k-points, on the structure relaxed from parallel spins. With the two compared states relaxed and with the full k-points, the best other state lies 0.8 meV per La or Ru atom higher. One rougher run, whose opposed spins are slight within the atomic spheres, ended 0.3 meV per La or Ru atom above parallel spins, and isn't counted among the other states."]}}